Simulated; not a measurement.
{"formula": "LaPd2Si", "space_group": "Cmcm", "property": "optical response and colour of a metal", "method": {"name": "r²SCAN", "program": "dft", "known_error": "In our tests on 21 metals, its reflectance near 633 nm missed the measured one by 4 percentage points in the median, but by 19 to 28 in copper, TiN and AuAl₂, and in an earlier test by 38 in VN."}, "notes": ["The spectrum is that of independent particles, without local fields or spin–orbit coupling. The free electrons' damping isn't calculated, but taken as 0.1 eV. The transitions between bands are smeared by 0.1 eV, and their lifetimes, which would smooth peaks and dips, are left out.", "A reflectance is a flat surface's at normal incidence, and the colour is that of its mirror reflection in daylight. They and ε are means over polarisations. The film is free-standing and has that mean ε, and the sunlight is AM1.5G. The sphere is far smaller than the wavelength, and a value for a range is a mean over photon energy.", "r²SCAN misplaces the f levels of La, so the transitions from or to them are unreliable.", "The lowest plasmon is taken as the first energy at which ε₁ rises through zero with an ε₂ under 2, or under 5 if that zero is sharp. The strongest peak of energy loss can lie far higher. Over 8 eV ε₁ often grazes zero, so the plasmon can be many eV wide, and another zero could have counted. Its energy hasn't been tested against measurement."], "values": {"unscreened_plasma_energy_of_free_electrons_eV": 4.37, "least_unscreened_plasma_energy_over_polarisations_eV": 4.18, "polarisation_of_plasmon_and_onset": "along c", "lowest_plasmon_eV": 10.96, "interband_onset_eV": null, "reflectance_percent": {"450 nm": 40, "550 nm": 43, "633 nm": 53, "650 nm": 53}, "permittivity_at_633_nm": {"ε1": -3.9, "ε2": 14}, "interband_ε2": {"0.5 eV": 54, "0.75 eV": 40, "1 eV": 23, "1.25 eV": 18, "1.5 eV": 16, "2 eV": 12, "3 eV": 9.5, "5 eV": 7.4}, "plasmonic_quality_−ε1/ε2_at_633_nm": 0.28, "colour_CIELAB": {"L*": 73, "a*": 5, "b*": 6, "C*": 8}, "sunlight_absorbed_by_an_opaque_piece_percent": 44, "daylight_through_a_10_nm_film_percent": 38, "width_of_hyperbolic_range_eV": 0.0, "absorption_of_a_small_sphere_in_water_um2_per_um3": {"400 to 700 nm": 22, "700 to 1350 nm": 7.7}, "mean_interband_ε2_from_800_to_2500_nm": 28}, "structure": {"cell": {"a": 4.134, "b": 18.533, "c": 4.179}, "sites": [["La", "4c", 0, 0.1036, 0.25], ["Pd", "4c", 0, 0.4515, 0.25], ["Pd", "4c", 0, 0.7503, 0.25], ["Si", "4c", 0, 0.3197, 0.25]], "relaxed_in": "r²SCAN", "starting_structure": "a calculated one from the Open Quantum Materials Database"}, "ground_state": {"method": "r²SCAN", "program": "dft", "energy_above_hull_meV_per_atom": 0, "magnetic_order": "none"}, "notes_on_the_results": {"notes": ["The free electrons' plasma energy is 4.37 eV (4.2 along a, 4.3 along b and 4.7 along c). The plasmon is given for light polarised along c, where the crystal conducts best. That polarisation's ε₁ first rises through zero at 3.25 eV, but with an ε₂ of 8.9 that is too damped to count as a plasmon. The lowest zero that is sharp, or has little loss, is the plasmon at 10.96 eV.", "For light polarised along c, the ε₂ of the transitions between bands is already over 1 at 0.3 eV, the lowest energy that is looked at, so no onset is given. A clear window, in which it stays under 1 just above the plasmon, is looked for only where the plasmon lies under 5 eV.", "At 633 nm, by axis, ε is −0.24 + 10i along a, −8.0 + 15i along b and −3.3 + 16i along c. Depending on the polarisation, it reflects 43% along a, 62% along b and 54% along c, a contrast of 19 points.", "The absorption of a small sphere of it in water has no strong, clear peak between 0.5 and 5 eV, but rises to 58 μm² per μm³ by 5 eV. The sphere's plasmon needs ε₁ near −3.5 and a small ε₂.", "From 2.00 eV to 3.25 eV, ε₁ is negative for one polarisation and positive for another, and that is the widest of several such stretches. But to count as hyperbolic it has to be larger in size than ε₂ in both, and no such range is 0.05 eV wide. Within that stretch it comes nearest at 2.51 eV, where ε is 2.4 + 10i along a, 0.89 + 9.3i along b and −2.6 + 11i along c."]}, "run_times": {"this_property": ["r²SCAN single point with independent-particle optics (8 atoms, 432 k-points, 91 empty bands): 33 min on 4 vCPUs (AMD EPYC)."]}}